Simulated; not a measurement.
{"formula": "Sr2Co2O5", "space_group": "Cc", "property": "relaxed structure and ground state", "method": {"name": "r²SCAN+D3", "program": "dft", "in_general": "The crystal is relaxed with density functional theory in a plane-wave PAW code, using r²SCAN+D3, with spin. That is r²SCAN, a meta-GGA functional, with the D3(BJ) correction for dispersion forces. DFT starts from a learned potential's guess (PET-MAD or PET-OMat) where that lies near the starting structure, and from the starting structure too where the guess goes far. A few collinear magnetic orders are tried wherever a moment survives, and the relaxation keeps the starting symmetry unless such an order lowers it. All this is at 0 K, for perfectly ordered crystals, without zero-point energy, spin–orbit coupling or a Hubbard U. D3 adds an attraction between pairs of atoms, whose strength goes by their elements and their numbers of neighbours. It is used with Becke–Johnson damping and without its three-body term. D4 has one, but its pair terms differ too, since they depend on charges and have other fitted numbers. In the binding between layers, chains or molecules, that difference outweighed the triples in about half of 38 crystals that we compared. For some elements the pairs' strength can change abruptly with the number of neighbours, which put steps of up to 75 meV per atom in the energies of their measured crystals as we scaled the cells. Such steps turned up with Cr, Mn, Fe, Co, Ni, Ge, Mo, Tc, Ru, Pd, In, Sn, W, Re, Tl and Pb, though seldom with some of them."}, "notes": ["The dispersion term of r²SCAN+D3 can change abruptly with an atom's number of neighbours. As we scaled measured crystals' cells, this put steps of up to 15 meV per atom in the energies of some with Co. We didn't check this crystal or its elements' references for such a step. One could make its cell and energy wrong."], "values": {"volume_Å3_per_atom": 13.16, "density_g_per_cm3": 5.23, "formation_energy_eV_per_atom": -2.137, "band_gap_eV": 0.64, "least_direct_gap_eV": 0.64, "magnetic_order": "antiferromagnetic", "net_spin_moment_μB_per_formula_unit": 0.0, "largest_atomic_spin_moment_μB": 2.7}, "structure": {"cell": {"a": 16.553, "b": 5.563, "c": 5.436, "beta": 108.91}, "sites": [["Sr", "4a", 0, 0.239, 0], ["Sr", "4a", 0.2233, 0.2587, 0.2218], ["Co", "4a", 0.1165, 0.2523, 0.6203], ["Co", "4a", 0.3608, 0.1932, 0.8314], ["O", "4a", 0.1052, 0.4827, 0.3684], ["O", "4a", 0.1185, 0.0124, 0.8538], ["O", "4a", 0.2508, 0.2927, 0.764], ["O", "4a", 0.3607, 0.1102, 0.4928], ["O", "4a", 0.468, 0.2974, 0.9855]], "relaxed_in": "r²SCAN+D3", "starting_structure": "a measured one from the Crystallography Open Database", "before_relaxation": {"space_group": "Ima2", "cell": {"a": 15.778, "b": 5.574, "c": 5.47}, "sites": [["Sr", "8c", 0.1116, 0.0102, 0], ["Co", "4a", 0, 0, 0.496], ["Co", "4b", 0.25, 0.563, 0.02], ["O", "4b", 0.25, 0.6284, 0.372], ["O", "8c", 0.0055, 0.7456, 0.249], ["O", "8c", 0.1425, 0.0376, 0.504]]}}, "measured": ["Measured at an unlisted temperature, in space group Ima2: a = 15.778 Å, b = 5.574 Å and c = 5.470 Å (Solid State Sciences 10, 1924, 2008; COD 1528661). The relaxed volume is 1.6% smaller. The relaxed crystal is less symmetric than the measured one: its cell's shape differs by strains of up to 0.4%, and its atoms are displaced by up to 0.14 Å."], "notes_on_the_results": {"notes": ["Relaxed Sr₂Co₂O₅: space group Cc, 18 atoms in the primitive cell, 13.16 Å³ per atom, 5.23 g/cm³", "The crystal began in space group Ima2 with 18 atoms in the primitive cell, and lost some of that symmetry.", "Neighbours: Sr1 and Sr2 have 9 O at 2.42 to 3.15 Å [1 more O at 3.57 to 3.61 Å]. Co1 has 6 O at 1.83 to 2.34 Å [CoO₆ octahedron, uneven bonds, angles 85 to 95°]. Co2 has 4 O (1 at 1.80, 1 at 1.82 and 2 at 1.90 Å) [CoO₄, with angles of 101, 102, 103 and 140°]. O1 has 2 Co at 1.84 and 2.05 Å (169° apart) and 4 Sr at 2.57 to 2.67 Å. O2 has 2 Co at 1.83 and 2.07 Å (178° apart) and 4 Sr (1 at 2.57, 1 at 2.58 and 2 at 2.66 Å). O3 and O5 have 2 Co (1 at 1.80 to 1.82 and 1 at 2.12 to 2.34 Å) and 4 Sr at 2.51 to 3.15 Å. O4 has 2 Co at 1.90 Å (132° apart) and 2 Sr at 2.42 and 2.44 Å. The shortest Sr–Co distance is 3.17 Å, Co–Co 3.47 Å and Sr–Sr 3.50 Å.", "Formation energy: −2.137 eV per atom, from fcc Sr (space group Fm-3m, ferromagnetic in r²SCAN+D3, unlike the real metal; the moments lower it by about 8 meV per atom), ferromagnetic fcc Co (space group Fm-3m; r²SCAN+D3 puts this form 24 meV per atom lower than hcp Co) and O₂ molecules.", "Magnetism: antiferromagnetic, with no net moment. Spins are opposed in all of the Co2–Co2 pairs at 3.47 Å and in all of the Co1–Co2 pairs at 3.84 Å. The spins form (001) layers 1.1 to 1.5 Å apart, two up and two down. The pairs that O bridges at over 140° are Co–O–Co at 3.84 to 3.91 Å (155 to 178°), all opposed; and Co–O–Co at 4.02 Å (152°), all parallel. The moments within atomic spheres, whose radii are about 0.4 of each atom's shortest bond and so grow with it, are Co1 ±2.70, Co2 ±2.61, O2 ±0.16, O1 ±0.14, O3 ±0.14, O5 ±0.30 μB.", "This is the lowest state found from 17 collinear starts. On one structure close to the final one, rougher runs with fewer k-points give the states these energies in meV per Co, by the share of Co–Co pairs that are opposed: all at 3.47 Å, all at 3.89 Å and all at 3.93 Å, −99; none at 3.47 Å, none at 3.89 Å and all at 3.93 Å, −65; this order (all at 3.47 Å, all at 3.89 Å and half at 3.93 Å), −63; half at 3.47 Å, half at 3.89 Å and all at 3.93 Å, −56; parallel, 0. With each relaxed and with the full k-points, this state lies 80 meV per Co below parallel spins. The order that is lowest in the list ends 16.2 meV per Co above this one. The list leaves out further states, from −16.7 up. In the list, the states at −65, −56 and 0 are metals.", "Band gap (r²SCAN+D3): 0.64 eV, direct, at a point near k = (1.02, 0.32, −0.24). Here k is in the reciprocal axes of the conventional cell."]}, "run_times": {"this_calculation": ["r²SCAN+D3 single point, 3 runs (18 atoms): from 26 s (120 k-points, light settings) to 45 s (36 k-points, spin-polarised) on 4 vCPUs (Intel Xeon), summing to 1.9 min.", "r²SCAN+D3 single point, 23 runs (spin-polarised): from 11 s (18 atoms, 120 k-points, light settings) to 72 s (18 atoms, 392 k-points) on 16 vCPUs, summing to 11 min.", "r²SCAN+D3 relaxation, 4 runs (spin-polarised): from 43 s (18 atoms, 147 k-points, 7 steps) to 1.7 min (36 atoms, 36 k-points, 7 steps) on 16 vCPUs, summing to 4.4 min.", "r²SCAN+D3 single point (18 atoms, 72 k-points, spin-polarised, light settings): 73 s on 4 vCPUs (Intel Xeon).", "r²SCAN+D3 single point with band energies, 3 runs (18 atoms, 200 k-points, spin-polarised): from 49 s (bands at 92 k-points) to 2.3 min (bands at 276 k-points) on 16 vCPUs, summing to 4.3 min.", "s-dftd3, D3 dispersion energies at several volumes (18 atoms): 1 s on 4 vCPUs (AMD EPYC).", "Together these used 5.5 vCPU-hours."]}}